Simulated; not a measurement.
{"formula": "SrCO3", "space_group": "Pnma", "property": "effective masses", "method": {"name": "r²SCAN without spin–orbit coupling or phonons, as the bare bands' conductivity masses, averaged over each edge's carriers at 300 K", "program": "The DFT code and BoltzTraP2 26.3.1", "known_error": "In our tests against HSE06 with spin–orbit coupling, r²SCAN's mean masses were 8% off for the electrons of 12 semiconductors and 13% off for the holes of nine, which were mostly too light."}, "notes": ["A carrier's mass is the harmonic mean over directions.", "The distance to the next band is the least at one k-point, among the states within 0.1 eV of the edge.", "Coordinates of k are in the reciprocal axes of the conventional cell.", "The remaining notes are on the crystal's structure and ground state.", "The gap in r²SCAN is typically 20 to 30% too narrow, by our tests."], "values": {"electron_mass_mₑ": 1.0, "electron_masses_by_direction_mₑ": {"along a": 1.0, "along c": 1.0, "along b": 1.1}, "electron_density_of_states_mass_mₑ": 1.0, "effective_density_of_conduction_states_at_300_K_per_cm3": 2.6e+19, "conduction_bottom_at": "Γ", "distance_to_the_next_conduction_band_eV": 0.64, "hole_mass_mₑ": 2.4, "hole_masses_by_direction_mₑ": {"along b": 1.4, "along c": 1.9, "along a": 38}, "hole_density_of_states_mass_mₑ": 5.7, "effective_density_of_valence_states_at_300_K_per_cm3": 3.4e+20, "valence_top_at": "zone-boundary point k = (0.5, 0, 0)", "distance_to_the_next_valence_band_eV": 0.0}, "structure": {"cell": {"a": 5.992, "b": 5.115, "c": 8.43}, "sites": [["Sr", "4c", 0.2434, 0.25, 0.0837], ["C", "4c", 0.0868, 0.25, 0.7415], ["O", "4c", 0.0962, 0.25, 0.5892], ["O", "8d", 0.0874, 0.0321, 0.8183]], "relaxed_in": "r²SCAN", "starting_structure": "a measured one from the Crystallography Open Database"}, "ground_state": {"method": "r²SCAN", "program": "dft", "energy_above_hull_meV_per_atom": 0, "magnetic_order": "none"}, "notes_on_the_results": {"notes": ["Two bands meet at the valence top."]}, "run_times": {"this_property": ["r²SCAN single point with band energies, 5 runs (20 atoms, 36 k-points): from 7 s (bands at 50 k-points) to 19 s (bands at 320 k-points) on 16 vCPUs (AMD EPYC), summing to 70 s.", "r²SCAN single point with band energies (20 atoms, 36 k-points, bands at 1 k-point): 6 s on 4 vCPUs (AMD EPYC).", "BoltzTraP2, band interpolation and Boltzmann transport (20 atoms, 6 bands, 434 irreducible k-points): 8 s on 4 vCPUs (Intel Xeon).", "Together these used 20 vCPU-minutes."]}}